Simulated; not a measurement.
{"material": "amorphous Mg₀.₈B₀.₂O₀.₈N₀.₂ on Ge", "family": "amorphous insulators on silicon, germanium and other cubic channels", "design": {"channel": "Ge", "host": "Mg", "guest": "B", "share": 0.2, "nitrogen": 0.2}, "what": "one periodic stack of amorphous Mg₀.₈B₀.₂O₀.₈N₀.₂ and Ge(001), with two interfaces", "formula": "Mg68B17Ge88N21O78", "method": "A stack is periodic, with two abrupt interfaces on Ge(001), and has no native oxide, interlayer, hydrogen or fixed charge. The insulator has just enough extra anions to take the electrons of the faces' cut bonds. The insulator was melted and quenched between the faces by the learned potential PET-MAD, with every mass set to 25 u, under restraints that keep the channel whole, its back bonds free of anions, the anions apart and the film unpolarised. Then r²SCAN relaxed it for up to about eight steps at one k-point, with the channel's inner planes held, and lined up the two sides by the potentials at their atoms. The insulator's edges are medians over 6 cells of the glass alone, which PET-MAD quenched and r²SCAN relaxed. They are from PBE0 with 1/ε∞ of exact exchange, in one snapshot of PET-MAD's zero-point and 300 K vibrations. The channel's edges are HSE06's at r²SCAN's lattice, with the valence edge raised as spin–orbit coupling raises r²SCAN's. The code is our DFT code, but for the channel's lattice and spin–orbit shift and the glass's ε∞, which are VASP's.", "check_against_measurements": {"summary": "This method failed its check, against internal photoemission from one group on 12 channels and photoemission from seven groups on silicon. Between channels, a change in the insulator's conduction edge over the channel's valence edge was 0.68 eV off (root mean square), where 0.5 was allowed and predicting no change gives 0.70. A change of insulator was 0.69 eV off for electrons, against 0.64, and 0.87 for holes, against 0.92. Without silica, both were about twice as far off as predicting no change. Against internal photoemission, the conduction edges of insulators other than silica lay 0.5 eV too low on silicon, on average, and 0.5 eV too high on germanium. Barriers for holes were 0.7 eV too high on average, and Al₂O₃'s and HfO₂'s on silicon 0.9 to 2.3 eV too high. Nine of the alloy channels weren't compared, SiGe among them. The channel's gap, which the barrier for electrons subtracts, is unchecked, as are the density, the permittivity and the bonds.", "properties": {}}, "caveats": ["The potential feels no long-range field, and it sets where the ions near the interface end up, and so the interface's dipole. Melting eight pairs again in r²SCAN moved their mean barriers by up to 0.7 eV, and the standard errors leave that out.", "A stack has a gap if r²SCAN gives it over 0.3 eV at its one k-point. The others are averaged in, and the mean is unsound if they are the majority.", "By our own rule, a cell is partly crystallised if its cations' strongest Bragg peak is over half a perfect crystal's. Glassy ones have 0.15 to 0.4 of it, and some lie between.", "The hybrid's gaps of these glasses can miss those of real films by about 2 eV either way. Silica's is 9.9 eV against a measured 8.9 (Afanas'ev and Stesmans, 2000)."], "this_stack": {"electron_barrier_ev": null, "hole_barrier_ev": null, "r2scan_gap_at_one_k_point_ev": 0.104}, "mean_of_all_stacks": {"electron_barrier_ev": null, "hole_barrier_ev": null, "percent_with_a_gap": 40.0}, "partly_crystallised": false, "strongest_bragg_peak_of_the_cations": 0.148, "mean_atom_of_the_channel_faces": {"bonds_to_insulator_anions": 1.875, "bonds_to_insulator_cations": 0.188, "bonds_along_the_face": 0.125, "share_with_under_four_bonds": 0.0}, "largest_force_left_ev_angstrom": 0.064, "quench_ps": 13.8, "structure_from_learned_potential": {"lattice_angstrom": [[11.361, 0.0, 0.0], [0.0, 11.361, 0.0], [0.0, 0.0, 33.793]], "sites_fractional": [["Ge", 0.9761, 0.974, 0.4178], ["Ge", 0.2834, 0.2835, 0.4277], ["Ge", 0.0523, 0.5274, 0.4209], ["Ge", 0.2492, 0.7575, 0.419], ["Ge", 0.5577, 0.0452, 0.4177], ["Ge", 0.7003, 0.2161, 0.4168], ["Ge", 0.4866, 0.497, 0.4204], ["Ge", 0.77, 0.7686, 0.4114], ["Ge", 0.1395, 0.3738, 0.3792], ["Ge", 0.3786, 0.128, 0.3842], ["Ge", 0.1238, 0.8748, 0.3759], ["Ge", 0.3769, 0.6337, 0.377], ["Ge", 0.6201, 0.3789, 0.3778], ["Ge", 0.8737, 0.1334, 0.3811], ["Ge", 0.6282, 0.8854, 0.3739], ["Ge", 0.8876, 0.6145, 0.3792], ["Ge", 0.004, 0.2536, 0.3385], ["Ge", 0.2529, 0.0052, 0.3385], ["Ge", 0.9997, 0.7481, 0.3356], ["Ge", 0.2552, 0.5035, 0.3361], ["Ge", 0.4962, 0.2503, 0.3369], ["Ge", 0.7588, 0.008, 0.3349], ["Ge", 0.5021, 0.7535, 0.3356], ["Ge", 0.7518, 0.4994, 0.3373], ["Ge", 0.125, 0.125, 0.2942], ["Ge", 0.375, 0.375, 0.2942], ["Ge", 0.125, 0.625, 0.2942], ["Ge", 0.375, 0.875, 0.2942], ["Ge", 0.625, 0.125, 0.2942], ["Ge", 0.875, 0.375, 0.2942], ["Ge", 0.625, 0.625, 0.2942], ["Ge", 0.875, 0.875, 0.2942], ["Ge", 0.0, 0.0, 0.2521], ["Ge", 0.25, 0.25, 0.2521], ["Ge", 0.0, 0.5, 0.2521], ["Ge", 0.25, 0.75, 0.2521], ["Ge", 0.5, 0.0, 0.2521], ["Ge", 0.75, 0.25, 0.2521], ["Ge", 0.5, 0.5, 0.2521], ["Ge", 0.75, 0.75, 0.2521], ["Ge", 0.125, 0.375, 0.2101], ["Ge", 0.375, 0.125, 0.2101], ["Ge", 0.125, 0.875, 0.2101], ["Ge", 0.375, 0.625, 0.2101], ["Ge", 0.625, 0.375, 0.2101], ["Ge", 0.875, 0.125, 0.2101], ["Ge", 0.625, 0.875, 0.2101], ["Ge", 0.875, 0.625, 0.2101], ["Ge", 0.0, 0.25, 0.1681], ["Ge", 0.25, 0.0, 0.1681], ["Ge", 0.0, 0.75, 0.1681], ["Ge", 0.25, 0.5, 0.1681], ["Ge", 0.5, 0.25, 0.1681], ["Ge", 0.75, 0.0, 0.1681], ["Ge", 0.5, 0.75, 0.1681], ["Ge", 0.75, 0.5, 0.1681], ["Ge", 0.125, 0.125, 0.1261], ["Ge", 0.375, 0.375, 0.1261], ["Ge", 0.125, 0.625, 0.1261], ["Ge", 0.375, 0.875, 0.1261], ["Ge", 0.625, 0.125, 0.1261], ["Ge", 0.875, 0.375, 0.1261], ["Ge", 0.625, 0.625, 0.1261], ["Ge", 0.875, 0.875, 0.1261], ["Ge", 0.9956, 0.0104, 0.0834], ["Ge", 0.253, 0.2426, 0.0816], ["Ge", 0.0041, 0.5, 0.0842], ["Ge", 0.2532, 0.7508, 0.082], ["Ge", 0.5039, 0.9964, 0.0803], ["Ge", 0.7548, 0.2411, 0.0844], ["Ge", 0.4947, 0.5077, 0.0842], ["Ge", 0.7539, 0.7498, 0.0836], ["Ge", 0.1268, 0.375, 0.042], ["Ge", 0.3768, 0.1173, 0.0355], ["Ge", 0.1306, 0.8915, 0.0444], ["Ge", 0.3876, 0.6376, 0.0359], ["Ge", 0.6213, 0.3695, 0.0501], ["Ge", 0.8762, 0.1293, 0.0363], ["Ge", 0.6366, 0.8693, 0.0374], ["Ge", 0.8848, 0.6283, 0.0422], ["Ge", 0.9757, 0.2936, 0.9962], ["Ge", 0.2638, 0.9746, 0.9926], ["Ge", 0.0029, 0.7756, 0.003], ["Ge", 0.2709, 0.4839, 0.0013], ["Ge", 0.4866, 0.2795, 0.0019], ["Ge", 0.7709, 0.9813, 0.9915], ["Ge", 0.5684, 0.7107, 0.988], ["Ge", 0.7497, 0.4889, 0.0101], ["O", 0.9876, 0.545, 0.6017], ["O", 0.553, 0.517, 0.8886], ["O", 0.4749, 0.9371, 0.7966], ["Mg", 0.6982, 0.3078, 0.5782], ["Mg", 0.5414, 0.1364, 0.6497], ["O", 0.8557, 0.8825, 0.4352], ["O", 0.0018, 0.6977, 0.8314], ["Mg", 0.1438, 0.555, 0.6318], ["Mg", 0.6491, 0.7378, 0.8113], ["Mg", 0.5971, 0.6996, 0.5547], ["Mg", 0.8798, 0.2887, 0.7958], ["Mg", 0.329, 0.9472, 0.9129], ["B", 0.3752, 0.5857, 0.5486], ["Mg", 0.958, 0.0962, 0.8471], ["N", 0.3004, 0.5766, 0.5176], ["O", 0.6946, 0.7311, 0.4566], ["Mg", 0.6835, 0.6263, 0.8851], ["O", 0.8071, 0.146, 0.8233], ["Mg", 0.3705, 0.7816, 0.7948], ["O", 0.5805, 0.2844, 0.6185], ["Mg", 0.2462, 0.1895, 0.6207], ["Mg", 0.1219, 0.8299, 0.6382], ["B", 0.1631, 0.3332, 0.5766], ["Mg", 0.1336, 0.6027, 0.4943], ["Mg", 0.9261, 0.4091, 0.5727], ["Mg", 0.9809, 0.3285, 0.6529], ["Mg", 0.9457, 0.818, 0.5481], ["O", 0.7157, 0.1162, 0.6834], ["Mg", 0.8848, 0.1463, 0.928], ["O", 0.9189, 0.7917, 0.8963], ["O", 0.8048, 0.9209, 0.5315], ["Mg", 0.1499, 0.4114, 0.7277], ["O", 0.3321, 0.6945, 0.9015], ["Mg", 0.3172, 0.0309, 0.8078], ["O", 0.3787, 0.4355, 0.8371], ["O", 0.8207, 0.5772, 0.9172], ["N", 0.4618, 0.553, 0.6632], ["Mg", 0.8212, 0.2205, 0.5086], ["O", 0.1378, 0.9181, 0.6861], ["O", 0.4015, 0.1305, 0.6167], ["Mg", 0.8204, 0.7392, 0.9384], ["Mg", 0.9533, 0.6201, 0.8797], ["Mg", 0.1388, 0.1637, 0.9166], ["Mg", 0.5336, 0.1543, 0.8047], ["Mg", 0.8617, 0.8073, 0.8403], ["B", 0.7935, 0.5007, 0.8119], ["N", 0.3167, 0.8328, 0.4593], ["O", 0.3341, 0.8547, 0.9678], ["Mg", 0.6334, 0.1637, 0.9234], ["Mg", 0.2061, 0.7546, 0.5607], ["Mg", 0.8917, 0.8082, 0.7408], ["Mg", 0.298, 0.5014, 0.7933], ["Mg", 0.3532, 0.2646, 0.8506], ["N", 0.0221, 0.2744, 0.9468], ["Mg", 0.8746, 0.4081, 0.9198], ["N", 0.4633, 0.5977, 0.573], ["N", 0.7742, 0.299, 0.7461], ["Mg", 0.6699, 0.4343, 0.5083], ["N", 0.1072, 0.0445, 0.5298], ["N", 0.7248, 0.3933, 0.8153], ["O", 0.2183, 0.0419, 0.9477], ["Mg", 0.027, 0.601, 0.7874], ["O", 0.0324, 0.4693, 0.4697], ["Mg", 0.6264, 0.2065, 0.7261], ["O", 0.6958, 0.6111, 0.5139], ["Mg", 0.3978, 0.6829, 0.6205], ["Mg", 0.1851, 0.826, 0.7328], ["B", 0.5438, 0.9561, 0.7637], ["O", 0.501, 0.0014, 0.908], ["O", 0.9827, 0.4363, 0.6986], ["Mg", 0.7076, 0.253, 0.8544], ["Mg", 0.0719, 0.319, 0.4927], ["Mg", 0.043, 0.8913, 0.914], ["Mg", 0.0188, 0.6135, 0.6983], ["O", 0.1947, 0.0497, 0.5954], ["O", 0.0503, 0.9918, 0.4648], ["Mg", 0.8034, 0.0024, 0.7888], ["O", 0.3272, 0.4391, 0.7412], ["O", 0.9259, 0.0181, 0.7414], ["O", 0.0811, 0.7471, 0.5197], ["Mg", 0.8257, 0.1416, 0.6342], ["Mg", 0.1745, 0.8838, 0.4966], ["Mg", 0.4171, 0.5909, 0.8631], ["Mg", 0.669, 0.9483, 0.6935], ["N", 0.0459, 0.2161, 0.8072], ["Mg", 0.8428, 0.461, 0.7294], ["O", 0.8525, 0.3028, 0.6121], ["Mg", 0.0606, 0.0122, 0.7799], ["N", 0.1348, 0.2159, 0.7337], ["Mg", 0.5726, 0.1631, 0.5078], ["O", 0.4354, 0.8536, 0.6151], ["B", 0.0371, 0.0736, 0.4966], ["O", 0.5631, 0.2792, 0.9568], ["B", 0.1183, 0.9971, 0.5697], ["Mg", 0.423, 0.4269, 0.5023], ["O", 0.2677, 0.7024, 0.8353], ["O", 0.1802, 0.5475, 0.6871], ["O", 0.3934, 0.3985, 0.9813], ["Mg", 0.5095, 0.3781, 0.6597], ["O", 0.014, 0.4567, 0.8821], ["O", 0.7902, 0.8212, 0.6845], ["Mg", 0.4256, 0.9342, 0.5026], ["O", 0.2077, 0.5319, 0.956], ["O", 0.8502, 0.3985, 0.9821], ["Mg", 0.2613, 0.1533, 0.5243], ["Mg", 0.2455, 0.707, 0.9517], ["N", 0.2077, 0.9134, 0.7854], ["O", 0.2991, 0.881, 0.5398], ["Mg", 0.3378, 0.5735, 0.7064], ["O", 0.009, 0.0606, 0.8999], ["O", 0.7271, 0.1154, 0.5433], ["B", 0.5535, 0.8748, 0.618], ["Mg", 0.5406, 0.4461, 0.9397], ["N", 0.5431, 0.1767, 0.8656], ["O", 0.8371, 0.6388, 0.7152], ["Mg", 0.6425, 0.9019, 0.9081], ["N", 0.547, 0.5615, 0.4664], ["Mg", 0.1102, 0.8267, 0.8263], ["O", 0.7032, 0.248, 0.468], ["O", 0.226, 0.6974, 0.6136], ["B", 0.7651, 0.6992, 0.6897], ["O", 0.7752, 0.8312, 0.7844], ["Mg", 0.4015, 0.2875, 0.7478], ["O", 0.807, 0.3703, 0.5348], ["O", 0.8741, 0.8505, 0.9824], ["O", 0.0843, 0.7672, 0.9585], ["Mg", 0.4149, 0.7013, 0.488], ["O", 0.4214, 0.0907, 0.5321], ["B", 0.5685, 0.6005, 0.6676], ["N", 0.6735, 0.6455, 0.6687], ["O", 0.6328, 0.8065, 0.5976], ["O", 0.0811, 0.3622, 0.5492], ["O", 0.5702, 0.0132, 0.47], ["N", 0.7431, 0.0313, 0.9429], ["Mg", 0.1053, 0.3705, 0.8395], ["O", 0.2049, 0.2915, 0.8827], ["O", 0.7626, 0.6015, 0.8311], ["N", 0.3542, 0.7398, 0.7313], ["O", 0.142, 0.3419, 0.6177], ["B", 0.6865, 0.3342, 0.7767], ["O", 0.1968, 0.8452, 0.8827], ["O", 0.6233, 0.0513, 0.7639], ["O", 0.218, 0.2397, 0.4738], ["N", 0.39, 0.389, 0.4434], ["O", 0.4849, 0.2445, 0.6953], ["O", 0.1332, 0.4669, 0.7897], ["Mg", 0.1338, 0.4075, 0.9205], ["O", 0.888, 0.494, 0.7858], ["N", 0.1446, 0.647, 0.4355], ["Mg", 0.4556, 0.2452, 0.5758], ["B", 0.4692, 0.0827, 0.8786], ["O", 0.3649, 0.1882, 0.7952], ["O", 0.7791, 0.2656, 0.9054], ["O", 0.6307, 0.555, 0.9803], ["O", 0.9645, 0.9451, 0.8216], ["O", 0.8769, 0.7259, 0.592], ["O", 0.9629, 0.1635, 0.6689], ["B", 0.2634, 0.7459, 0.8732], ["O", 0.6382, 0.7609, 0.9438], ["Mg", 0.3616, 0.9862, 0.5844], ["O", 0.817, 0.0048, 0.5966], ["B", 0.4451, 0.8091, 0.7262], ["O", 0.3507, 0.0666, 0.8667], ["B", 0.6453, 0.6346, 0.4783], ["O", 0.5985, 0.9643, 0.6408], ["B", 0.7819, 0.0135, 0.5578], ["Mg", 0.7819, 0.8438, 0.622], ["Mg", 0.5467, 0.4514, 0.8206], ["O", 0.0456, 0.7196, 0.7436], ["B", 0.0971, 0.2221, 0.7708], ["O", 0.9731, 0.1741, 0.4903], ["B", 0.9512, 0.6555, 0.6133], ["O", 0.4969, 0.647, 0.8115], ["O", 0.2693, 0.2817, 0.5661], ["Mg", 0.8578, 0.1632, 0.7155], ["N", 0.5355, 0.886, 0.728], ["O", 0.0676, 0.8935, 0.5832], ["Mg", 0.6794, 0.8804, 0.4919], ["O", 0.6858, 0.7974, 0.8648], ["N", 0.5653, 0.3108, 0.7749], ["N", 0.5452, 0.3282, 0.5315], ["O", 0.5376, 0.8034, 0.5122], ["Mg", 0.069, 0.0664, 0.6994], ["O", 0.0045, 0.6984, 0.6472]]}, "structure_after_r2scan": {"lattice_angstrom": [[11.361, 0.0, 0.0], [0.0, 11.361, 0.0], [0.0, 0.0, 33.793]], "sites_fractional": [["Ge", 0.9734, 0.9719, 0.4146], ["Ge", 0.2753, 0.2798, 0.4283], ["Ge", 0.0385, 0.5225, 0.42], ["Ge", 0.2393, 0.7489, 0.4205], ["Ge", 0.5462, 0.0358, 0.4174], ["Ge", 0.689, 0.2044, 0.4168], ["Ge", 0.4849, 0.4903, 0.4232], ["Ge", 0.7657, 0.7658, 0.4139], ["Ge", 0.132, 0.3708, 0.3795], ["Ge", 0.3716, 0.124, 0.3846], ["Ge", 0.1222, 0.8708, 0.3745], ["Ge", 0.3738, 0.6267, 0.3781], ["Ge", 0.6167, 0.3745, 0.3786], ["Ge", 0.8666, 0.1307, 0.3805], ["Ge", 0.6232, 0.8776, 0.3753], ["Ge", 0.8785, 0.6135, 0.3795], ["Ge", 0.0001, 0.2498, 0.3379], ["Ge", 0.2506, 0.0028, 0.3375], ["Ge", 0.9961, 0.7439, 0.3357], ["Ge", 0.2517, 0.4995, 0.3367], ["Ge", 0.4924, 0.2479, 0.3375], ["Ge", 0.7528, 0.002, 0.3354], ["Ge", 0.4976, 0.7481, 0.3358], ["Ge", 0.7471, 0.4956, 0.3371], ["Ge", 0.125, 0.125, 0.2942], ["Ge", 0.375, 0.375, 0.2942], ["Ge", 0.125, 0.625, 0.2942], ["Ge", 0.375, 0.875, 0.2942], ["Ge", 0.625, 0.125, 0.2942], ["Ge", 0.875, 0.375, 0.2942], ["Ge", 0.625, 0.625, 0.2942], ["Ge", 0.875, 0.875, 0.2942], ["Ge", 0.0, 0.0, 0.2521], ["Ge", 0.25, 0.25, 0.2521], ["Ge", 0.0, 0.5, 0.2521], ["Ge", 0.25, 0.75, 0.2521], ["Ge", 0.5, 0.0, 0.2521], ["Ge", 0.75, 0.25, 0.2521], ["Ge", 0.5, 0.5, 0.2521], ["Ge", 0.75, 0.75, 0.2521], ["Ge", 0.125, 0.375, 0.2101], ["Ge", 0.375, 0.125, 0.2101], ["Ge", 0.125, 0.875, 0.2101], ["Ge", 0.375, 0.625, 0.2101], ["Ge", 0.625, 0.375, 0.2101], ["Ge", 0.875, 0.125, 0.2101], ["Ge", 0.625, 0.875, 0.2101], ["Ge", 0.875, 0.625, 0.2101], ["Ge", 0.0, 0.25, 0.1681], ["Ge", 0.25, 0.0, 0.1681], ["Ge", 0.0, 0.75, 0.1681], ["Ge", 0.25, 0.5, 0.1681], ["Ge", 0.5, 0.25, 0.1681], ["Ge", 0.75, 0.0, 0.1681], ["Ge", 0.5, 0.75, 0.1681], ["Ge", 0.75, 0.5, 0.1681], ["Ge", 0.125, 0.125, 0.1261], ["Ge", 0.375, 0.375, 0.1261], ["Ge", 0.125, 0.625, 0.1261], ["Ge", 0.375, 0.875, 0.1261], ["Ge", 0.625, 0.125, 0.1261], ["Ge", 0.875, 0.375, 0.1261], ["Ge", 0.625, 0.625, 0.1261], ["Ge", 0.875, 0.875, 0.1261], ["Ge", 0.9952, 0.0103, 0.0838], ["Ge", 0.251, 0.2419, 0.0822], ["Ge", 0.0035, 0.4996, 0.0848], ["Ge", 0.2525, 0.7524, 0.0822], ["Ge", 0.5019, 0.9961, 0.0818], ["Ge", 0.7536, 0.2412, 0.0854], ["Ge", 0.4935, 0.5079, 0.085], ["Ge", 0.7542, 0.7502, 0.0845], ["Ge", 0.1213, 0.3711, 0.0427], ["Ge", 0.3726, 0.1126, 0.0364], ["Ge", 0.1256, 0.8883, 0.0444], ["Ge", 0.382, 0.6344, 0.0364], ["Ge", 0.6188, 0.3686, 0.0516], ["Ge", 0.8715, 0.1273, 0.037], ["Ge", 0.6343, 0.8709, 0.0402], ["Ge", 0.8832, 0.6278, 0.0429], ["Ge", 0.9695, 0.2907, 0.9973], ["Ge", 0.256, 0.9715, 0.9927], ["Ge", 0.994, 0.7769, 0.0032], ["Ge", 0.2639, 0.4819, 0.0031], ["Ge", 0.4835, 0.2756, 0.005], ["Ge", 0.7624, 0.98, 0.9932], ["Ge", 0.5626, 0.7114, 0.994], ["Ge", 0.747, 0.4888, 0.0128], ["O", 0.9593, 0.5383, 0.6031], ["O", 0.5296, 0.5282, 0.8983], ["O", 0.4542, 0.9305, 0.798], ["Mg", 0.6785, 0.2878, 0.5786], ["Mg", 0.5109, 0.1302, 0.6504], ["O", 0.8605, 0.8768, 0.4339], ["O", 0.9833, 0.6965, 0.8328], ["Mg", 0.1181, 0.5455, 0.6322], ["Mg", 0.6307, 0.737, 0.8137], ["Mg", 0.5754, 0.6992, 0.5573], ["Mg", 0.8586, 0.2886, 0.7957], ["Mg", 0.3155, 0.9428, 0.9126], ["B", 0.3516, 0.5703, 0.547], ["Mg", 0.935, 0.0968, 0.8485], ["N", 0.2769, 0.5528, 0.5164], ["O", 0.6969, 0.733, 0.4608], ["Mg", 0.6655, 0.6202, 0.8865], ["O", 0.7843, 0.1474, 0.8244], ["Mg", 0.3563, 0.7757, 0.7944], ["O", 0.5537, 0.2745, 0.6169], ["Mg", 0.2163, 0.1887, 0.6208], ["Mg", 0.0944, 0.8212, 0.6401], ["B", 0.136, 0.332, 0.5755], ["Mg", 0.1137, 0.5971, 0.4944], ["Mg", 0.8952, 0.4073, 0.5722], ["Mg", 0.9549, 0.3266, 0.6529], ["Mg", 0.922, 0.8145, 0.5484], ["O", 0.6936, 0.1122, 0.6842], ["Mg", 0.871, 0.1454, 0.9297], ["O", 0.8977, 0.787, 0.8982], ["O", 0.7807, 0.9202, 0.5331], ["Mg", 0.1259, 0.408, 0.729], ["O", 0.311, 0.6903, 0.8996], ["Mg", 0.2988, 0.0275, 0.8088], ["O", 0.3633, 0.4365, 0.8364], ["O", 0.802, 0.5723, 0.92], ["N", 0.4349, 0.5463, 0.662], ["Mg", 0.801, 0.2194, 0.5086], ["O", 0.1142, 0.9156, 0.6862], ["O", 0.3695, 0.1259, 0.6181], ["Mg", 0.8026, 0.7348, 0.9407], ["Mg", 0.9307, 0.6166, 0.88], ["Mg", 0.1274, 0.1604, 0.9164], ["Mg", 0.5147, 0.1541, 0.805], ["Mg", 0.8435, 0.8072, 0.8416], ["B", 0.7714, 0.4984, 0.8128], ["N", 0.3003, 0.8192, 0.4626], ["O", 0.3211, 0.8492, 0.9679], ["Mg", 0.6175, 0.1599, 0.9239], ["Mg", 0.1757, 0.7559, 0.5629], ["Mg", 0.8673, 0.8048, 0.7419], ["Mg", 0.2701, 0.5051, 0.7949], ["Mg", 0.3394, 0.2666, 0.8508], ["N", 0.0114, 0.2722, 0.9475], ["Mg", 0.8605, 0.4052, 0.9212], ["N", 0.4377, 0.5967, 0.5711], ["N", 0.7533, 0.2961, 0.7464], ["Mg", 0.6261, 0.4402, 0.513], ["N", 0.0707, 0.0281, 0.528], ["N", 0.6966, 0.3951, 0.8151], ["O", 0.2123, 0.0436, 0.9488], ["Mg", 0.0022, 0.5988, 0.7885], ["O", 0.015, 0.4641, 0.4685], ["Mg", 0.6033, 0.2051, 0.7253], ["O", 0.6785, 0.6133, 0.5181], ["Mg", 0.3707, 0.6743, 0.62], ["Mg", 0.1627, 0.8246, 0.7333], ["B", 0.5216, 0.9521, 0.7647], ["O", 0.4874, 0.0051, 0.9107], ["O", 0.9581, 0.4329, 0.6991], ["Mg", 0.6853, 0.2578, 0.8554], ["Mg", 0.0563, 0.3155, 0.492], ["Mg", 0.0245, 0.8876, 0.9114], ["Mg", 0.9951, 0.6102, 0.6993], ["O", 0.1679, 0.0574, 0.5898], ["O", 0.0492, 0.9996, 0.4602], ["Mg", 0.7778, 0.0035, 0.7891], ["O", 0.3046, 0.4388, 0.7435], ["O", 0.9028, 0.0173, 0.7431], ["O", 0.0577, 0.741, 0.52], ["Mg", 0.8045, 0.1355, 0.6358], ["Mg", 0.1515, 0.8752, 0.496], ["Mg", 0.4055, 0.5836, 0.8649], ["Mg", 0.6432, 0.9453, 0.6939], ["N", 0.0243, 0.2142, 0.8092], ["Mg", 0.8187, 0.4596, 0.7297], ["O", 0.8291, 0.2948, 0.6119], ["Mg", 0.0371, 0.0151, 0.7816], ["N", 0.1133, 0.2146, 0.7357], ["Mg", 0.5492, 0.1558, 0.5068], ["O", 0.4073, 0.8464, 0.6165], ["B", 0.017, 0.0703, 0.4938], ["O", 0.5591, 0.2771, 0.96], ["B", 0.0894, 0.9919, 0.5684], ["Mg", 0.3572, 0.3838, 0.5053], ["O", 0.2462, 0.7, 0.8332], ["O", 0.1561, 0.5427, 0.6877], ["O", 0.3882, 0.3944, 0.9858], ["Mg", 0.4824, 0.3715, 0.6577], ["O", 0.9983, 0.456, 0.8842], ["O", 0.7615, 0.8158, 0.6854], ["Mg", 0.4015, 0.9234, 0.5043], ["O", 0.2013, 0.5274, 0.9576], ["O", 0.8441, 0.3962, 0.9845], ["Mg", 0.2327, 0.1354, 0.5288], ["Mg", 0.2306, 0.703, 0.9503], ["N", 0.1846, 0.9167, 0.7849], ["O", 0.2708, 0.8793, 0.5413], ["Mg", 0.3143, 0.5695, 0.7067], ["O", 0.9938, 0.0592, 0.9012], ["O", 0.7068, 0.1163, 0.546], ["B", 0.5251, 0.8701, 0.6204], ["Mg", 0.5298, 0.4465, 0.9459], ["N", 0.5229, 0.1784, 0.8668], ["O", 0.8139, 0.6376, 0.7177], ["Mg", 0.6247, 0.8988, 0.9109], ["N", 0.5457, 0.5631, 0.4663], ["Mg", 0.0916, 0.8238, 0.825], ["O", 0.6838, 0.228, 0.4679], ["O", 0.1982, 0.6899, 0.6143], ["B", 0.7387, 0.6933, 0.6919], ["O", 0.755, 0.8304, 0.787], ["Mg", 0.3765, 0.284, 0.748], ["O", 0.771, 0.3674, 0.5353], ["O", 0.8618, 0.848, 0.9846], ["O", 0.0716, 0.766, 0.9584], ["Mg", 0.4023, 0.6846, 0.4898], ["O", 0.3988, 0.0813, 0.534], ["B", 0.5425, 0.592, 0.6684], ["N", 0.6483, 0.6333, 0.6725], ["O", 0.6072, 0.801, 0.6015], ["O", 0.051, 0.3578, 0.5487], ["O", 0.5486, 0.0056, 0.4699], ["N", 0.7307, 0.0291, 0.9448], ["Mg", 0.085, 0.3668, 0.8407], ["O", 0.1917, 0.2917, 0.8835], ["O", 0.7476, 0.5983, 0.8339], ["N", 0.3312, 0.7356, 0.7323], ["O", 0.1181, 0.3419, 0.6168], ["B", 0.6643, 0.3319, 0.776], ["O", 0.1783, 0.8423, 0.8817], ["O", 0.6013, 0.0473, 0.7653], ["O", 0.2164, 0.2492, 0.4781], ["N", 0.3816, 0.3863, 0.4439], ["O", 0.4599, 0.2412, 0.6948], ["O", 0.1082, 0.4644, 0.7916], ["Mg", 0.1215, 0.4064, 0.9213], ["O", 0.866, 0.4891, 0.7869], ["N", 0.1318, 0.6404, 0.4352], ["Mg", 0.4295, 0.2316, 0.5755], ["B", 0.4519, 0.0828, 0.88], ["O", 0.346, 0.1855, 0.7966], ["O", 0.7652, 0.2631, 0.9061], ["O", 0.6217, 0.5577, 0.9864], ["O", 0.9456, 0.9443, 0.8243], ["O", 0.8527, 0.7213, 0.592], ["O", 0.9423, 0.1612, 0.6698], ["B", 0.2431, 0.7422, 0.8712], ["O", 0.6246, 0.7656, 0.95], ["Mg", 0.3357, 0.9798, 0.5862], ["O", 0.7921, 0.9997, 0.5987], ["B", 0.4212, 0.8066, 0.7262], ["O", 0.3351, 0.0597, 0.8678], ["B", 0.6407, 0.6361, 0.4807], ["O", 0.5657, 0.9626, 0.6425], ["B", 0.7593, 0.0118, 0.5598], ["Mg", 0.76, 0.8372, 0.6233], ["Mg", 0.5183, 0.4553, 0.8097], ["O", 0.0235, 0.7172, 0.7448], ["B", 0.0759, 0.2225, 0.7728], ["O", 0.9543, 0.1727, 0.4881], ["B", 0.9241, 0.6498, 0.614], ["O", 0.4829, 0.6419, 0.8123], ["O", 0.2428, 0.2817, 0.5642], ["Mg", 0.8358, 0.1605, 0.7162], ["N", 0.5112, 0.8842, 0.7288], ["O", 0.0465, 0.8883, 0.5849], ["Mg", 0.656, 0.8782, 0.4944], ["O", 0.6653, 0.7928, 0.8681], ["N", 0.543, 0.3076, 0.773], ["N", 0.508, 0.3174, 0.53], ["O", 0.5172, 0.7982, 0.5137], ["Mg", 0.0484, 0.0647, 0.701], ["O", 0.9751, 0.6935, 0.6483]]}, "definitions": "The barrier for holes is the channel's valence edge less the insulator's, and that for electrons is the insulator's conduction edge less the channel's. By our own rule, the glass's valence edge passes over one filled level for every 20 anions, which in oxides usually puts it 0.2 to 0.7 eV under the highest, and with nitrogen can put it further. Its conduction edge passes over up to as many empty levels that are spread over fewer than ten atoms.", "notes_on_the_results": {"why_null": "Most of this design's stacks have no gap, so charge can cross their interfaces and pin the line-up. The mean barriers are left null, as are those of each stack with no gap."}, "run_times": ["r²SCAN and HSE06 on the channel's crystal in our DFT code (8 atoms): 44 s on 16 vCPUs (Intel Xeon).", "melt, quench and vibrations of the glass with PET-MAD, 6 runs (140 atoms): 2,367 to 2,577 s each on 4 vCPUs (AMD EPYC).", "r²SCAN relaxation of the glass in our DFT code, 6 runs (140 atoms): 240 to 1,076 s each on 16 vCPUs (Intel Xeon).", "levels of the glass in our DFT code, once with HSE06 and twice with dielectric-dependent PBE0, 6 runs (140 atoms): 317 to 1,332 s each on 16 vCPUs (AMD EPYC, Intel Xeon).", "melt and quench of the insulator on the channel with PET-MAD, 10 runs (272 atoms): 751 to 1,370 s each on 16 vCPUs (AMD EPYC, Intel Xeon).", "r²SCAN relaxation of the stack in our DFT code, 10 runs (272 atoms): 506 to 1,845 s each on 16 vCPUs (AMD EPYC, Intel Xeon)."]}